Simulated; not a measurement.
{"formula": "CaBi2", "space_group": "Cmcm", "property": "relaxed structure and ground state", "method": {"name": "vdW-DF-cx", "program": "VASP 6.6.1", "in_general": "The crystal is relaxed with density functional theory in VASP, a plane-wave PAW code, using vdW-DF-cx, a nonlocal van der Waals functional, with spin. DFT starts from a learned potential's guess (PET-MAD or PET-OMat) where that lies near the starting structure, and from the starting structure too where the guess goes far. A few collinear magnetic orders are tried wherever a moment survives, and the relaxation keeps the starting symmetry unless such an order lowers it. All this is at 0 K, for perfectly ordered crystals, without zero-point energy, spin–orbit coupling or a Hubbard U. VASP gives the energies, forces and stresses, and our own optimiser moves the atoms and the cell, with the stress corrected for the finite cutoff."}, "values": {"volume_Å3_per_atom": 29.98, "density_g_per_cm3": 8.46, "formation_energy_eV_per_atom": -0.617, "band_gap_eV": 0.0, "magnetic_order": "none"}, "structure": {"cell": {"a": 4.722, "b": 16.9, "c": 4.508}, "sites": [["Ca", "4c", 0, 0.0984, 0.25], ["Bi", "4c", 0, 0.4338, 0.25], ["Bi", "4c", 0, 0.7423, 0.25]], "relaxed_in": "vdW-DF-cx", "starting_structure": "a measured one from the Crystallography Open Database", "before_relaxation": {"space_group": "Cmcm", "cell": {"a": 4.697, "b": 17.069, "c": 4.613}, "sites": [["Ca", "4c", 0, 0.0974, 0.25], ["Bi", "4c", 0, 0.4342, 0.25], ["Bi", "4c", 0, 0.7449, 0.25]]}}, "measured": ["Measured at an unlisted temperature: a = 4.697 Å, b = 17.069 Å and c = 4.613 Å (Winiarski et al., Physical Chemistry Chemical Physics, 2016; COD 7226121). The relaxed volume is 2.7% smaller. In the measured cell, the relaxed fractional coordinates put every atom within 0.05 Å of its measured place."], "notes_on_the_results": {"notes": ["Relaxed CaBi₂: space group Cmcm, 6 atoms in the primitive cell, 29.98 Å³ per atom, 8.46 g/cm³", "Neighbours: Ca has 10 Bi at 3.31 to 3.65 Å and 2 Ca at 4.02 Å. Bi1 has 2 Bi at 3.18 Å and 6 Ca (4 at 3.31 and 2 at 3.65 Å). Bi2 has 4 Bi at 3.27 Å and 4 Ca (2 at 3.39 and 2 at 3.51 Å).", "Formation energy: −0.617 eV per atom, from fcc Ca (space group Fm-3m) and rhombohedral Bi (space group R-3m).", "Magnetism: no moments survive from a start with parallel spins.", "Band gap (vdW-DF-cx): none, so it is a metal. The density of states at the Fermi level, averaged over about 0.1 eV, is 0.32 per eV per atom."]}, "run_times": {"this_calculation": ["VASP, vdW-DF-cx single point, 2 runs (6 atoms): 42 s (32 k-points, spin-polarised, light settings) and 74 s (280 k-points) on 16 vCPUs (Intel Xeon).", "The learned potential PET-OMat, finite-difference Hessian to precondition DFT's relaxation, 2 runs (6 atoms): 9 to 10 s each on 4 vCPUs (Intel Xeon).", "VASP, vdW-DF-cx relaxation, 2 runs (6 atoms): 3.8 min (280 k-points, 4 steps) and 5.0 min (96 k-points, 6 steps) on 16 vCPUs.", "VASP, vdW-DF-cx single point with band energies (6 atoms, 280 k-points, bands at 116 k-points): 2.1 min on 16 vCPUs (AMD EPYC).", "Together these used 3.4 vCPU-hours."]}}